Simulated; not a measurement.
{"formula": "Ba3F8", "space_group": "Cm", "property": "band gap", "method": {"name": "HSE06, without phonons or spin–orbit coupling", "program": "dft", "known_error": "We have no test on such magnets, and in our tests on 44 magnetic insulators of 3d metals HSE06 missed the measured gap by 0.7 eV on average."}, "notes": ["Coordinates of k are in the reciprocal axes of the conventional cell.", "The remaining notes are on the crystal's structure and ground state.", "r²SCAN can choose the wrong magnetic order, or give one to a crystal that really has none."], "caution": "The crystal's structure or ground state is in some doubt; see the notes after the results.", "structure": {"cell": {"a": 7.738, "b": 11.626, "c": 4.328, "beta": 94.58}, "sites": [["Ba", "2a", 0, 0, 0], ["Ba", "4b", 0.0308, 0.3181, 0.4941], ["F", "2a", 0.4301, 0, 0.1047], ["F", "2a", 0.6386, 0, 0.8808], ["F", "4b", 0.1124, 0.2192, 0.0089], ["F", "4b", 0.2144, 0.0832, 0.5301], ["F", "4b", 0.3554, 0.3732, 0.4862]], "relaxed_in": "r²SCAN", "starting_structure": "a calculated one from the Alexandria database"}, "values": {"band_gap_eV": 3.24, "gap_type": "direct", "valence_top_at": "zone-boundary point k = (0, 1, 0)", "conduction_bottom_at": "zone-boundary point k = (0, 1, 0)", "least_direct_gap_eV": 3.24, "sizes_of_the_largest_moments_within_atomic_spheres_μB": {"F": 0.52}}, "ground_state": {"method": "r²SCAN", "program": "dft", "energy_above_hull_meV_per_atom": 74, "band_gap_eV": 1.5, "magnetic_order": "ferromagnetic", "kind_of_order_is_decided_in_this_method": false}, "notes_on_the_results": {"notes": ["Both edges belong to the minority spin.", "The conduction bands are as low at the zone-boundary point k = (0.5, 0.5, 0), to within 0.01 eV.", "The remaining notes are on the crystal's structure and ground state.", "The magnetic order is undecided, since the lowest states are too close to rank with confidence."]}, "run_times": {"this_property": ["HSE06 single point with band energies (11 atoms, 45 k-points, bands at 6 k-points, spin-polarised): 55 s on 16 vCPUs (AMD EPYC)."]}}